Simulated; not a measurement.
{"formula": "PuNbO4", "space_group": "C2/c", "property": "relaxed structure and formation energy", "method": {"name": "r²SCAN+U (U = 1 eV on Pu)", "program": "dft", "known_error": "On 18 oxides and halides of Np and Pu in our tests, each left out of the fit of its elements' energies, it missed measured formation enthalpies by 0.04 eV per atom on average, but, partly against estimated enthalpies, it put some halides 0.05 to 0.27 too low."}, "notes": ["A learned potential took the relaxation's first steps, and DFT finished it. No distortion of lower symmetry was looked for, except any that an order of spins or orbitals brings, so the crystal may be unstable against one.", "The values with spin–orbit coupling rest on a further run, with no atom moved and the spins started along c. All the others leave it out.", "The hull is built from a list of measured and predicted phases of these elements, in the same method. Most of those were relaxed by a learned potential and then loosely by DFT, which in a few left the potential's cell as it was.", "The energies of the metals with a U, and of O₂, F₂ and Cl₂, each have a shift that is fitted to measured formation enthalpies.", "The density takes Pu's mass number as 244.", "A label such as O1 counts that element's sites, in the structure's order.", "The formation energy is relative to Pu's fitted energy, bcc Nb and O₂'s fitted energy.", "The moments on plutonium are the spins alone, without the orbital moment, which opposes the spin and is usually as large or larger. The real moments on plutonium, and their order, may be quite different, or they may vanish. With five 5f electrons plutonium's real moment is about 1 μB at most, and with six it is zero, so a larger spin here doesn't mean a larger real moment.", "Plutonium has no stable isotope, so this crystal is radioactive.", "The formation energy isn't corrected for spin–orbit coupling.", "In our tests on NpO₂ and PuO₂, the gap in r²SCAN+U was 0.9 to 1.4 eV too narrow (against the measured gaps in McCleskey et al., J. Appl. Phys. 113, 013515, 2013).", "With spin–orbit coupling a gap in r²SCAN+U is usually too narrow, so it needn't be nearer the real one than the gap without.", "r²SCAN+U can choose the wrong magnetic order, or give one to a crystal that really has none."], "caution": "Some of these results are doubtful; see the notes after them.", "structure": {"cell": {"a": 7.257, "b": 11.282, "c": 5.162, "beta": 131.18}, "sites": [["Pu", "4e", 0, 0.1307, 0.25], ["Nb", "4e", 0, 0.6042, 0.25], ["O", "8f", 0.1516, 0.2918, 0.6611], ["O", "8f", 0.2377, 0.4688, 0.1936]], "relaxed_in": "r²SCAN+U (U = 1 eV on Pu)", "before_relaxation": {"source": "a calculated one, made by putting other elements into a structure from the Materials Project or the Crystallography Open Database and relaxing it with the learned potential PET-OMat", "space_group": "C2/c", "cell": {"a": 7.282, "b": 11.277, "c": 5.233, "beta": 131.52}, "sites": [["Pu", "4e", 0, 0.13, 0.25], ["Nb", "4e", 0, 0.6051, 0.25], ["O", "8f", 0.1537, 0.2898, 0.6579], ["O", "8f", 0.244, 0.4698, 0.1975]]}}, "values": {"formation_energy_eV_per_atom": -3.37, "energy_above_hull_meV_per_atom": 0, "band_gap_eV": 1.49, "gap_is_direct": false, "least_direct_gap_eV": 1.53, "density_g_per_cm3": 8.37, "volume_Å3_per_atom": 13.25, "magnetic_order": "antiferromagnetic", "kind_of_order_is_decided_in_this_method": true, "net_moment_μB_per_formula_unit": 0.0, "band_gap_with_spin_orbit_eV": 1.26, "dimensions_of_bonding": 3, "is_polar": false, "nearest_neighbours_Å": {"Nb–O": 1.86, "Pu–O": 2.42}, "neighbours": {"Pu": "8 O (2 at 2.42, 4 at 2.44 and 2 at 2.51 Å)", "Nb": "6 O (2 at 1.86, 2 at 1.92 and 2 at 2.46 Å) [2 more O at 3.16 Å]", "O1": "1 Nb at 1.86 Å and 2 Pu at 2.42 and 2.44 Å", "O2": "2 Nb at 1.92 and 2.46 Å and 2 Pu at 2.44 and 2.51 Å"}, "shortest_distances_of_other_pairs_Å": {"Nb–Nb": 3.49, "Pu–Nb": 3.64, "Pu–Pu": 3.84}, "lowest_mixture_of_other_formulas": [{"formula": "NbO2", "space_group": "I4_1/a", "share_of_atoms": 0.5, "formation_energy_eV_per_atom": -2.891, "structure_is_from": "the Materials Project"}, {"formula": "PuO2", "space_group": "Fm-3m", "share_of_atoms": 0.5, "formation_energy_eV_per_atom": -3.613, "structure_is_from": "the Materials Project"}], "energy_above_that_mixture_meV_per_atom": -119}, "measured": ["Measured: density 8.29 g/cm³ (monoclinic)."], "notes_on_the_results": {"notes": ["Through its 8 O, Pu shares edges with 4 Pu and 4 Nb, and corners with 4 Nb. Through its 6 O, Nb shares edges with 4 Pu and 2 Nb, and corners with 4 Pu.", "Another structure of this formula, one built by analogy in space group I4_1/a, lies 3 meV per atom above the crystal, which counts as a tie, and has nearly the same volume.", "The relaxed crystal is itself among the listed phases, one built by analogy.", "Occupations of the f shells' natural orbitals, out of 1 for each spin, with U = 1 eV on Pu: Pu, majority 0.99 × 3, 0.98 × 2, 0.07, 0.04 and minority 0.05, 0.03 × 2, 0.02 × 4. These 5f orbitals are found without spin–orbit coupling, which would mix them, so the real states are combinations of them.", "The electrons with a U may settle in several states, and this is the lowest that a search found in this cell.", "The band gap is indirect, from Γ to a point near k = (0.07, 0, 0.17). The least direct gap lies at a point near k = (0.05, 0, 0.12). Here k is in the reciprocal axes of the conventional cell."]}, "run_times": {"relaxation_and_ground_state": ["r²SCAN+U single point, 10 runs (spin-polarised): from 37 s (12 atoms, 60 k-points, light settings) to 1.9 min (12 atoms, 60 k-points) on 4 vCPUs (Intel Xeon), summing to 8.6 min.", "r²SCAN+U single point, 8 runs (spin-polarised): from 11 s (24 atoms, 30 k-points, light settings) to 72 s (12 atoms, 245 k-points) on 16 vCPUs, summing to 3.4 min.", "r²SCAN+U search for the lowest filling of the orbitals, 2 runs (12 atoms, 16 k-points, spin-polarised, light settings): 36 to 90 s each on 4 vCPUs (Intel Xeon).", "r²SCAN+U relaxation (12 atoms, 128 k-points, spin-polarised, 11 steps): 3.6 min on 16 vCPUs (Intel Xeon).", "r²SCAN+U single point with band energies, 3 runs (12 atoms, 245 k-points, spin-polarised): from 32 s (bands at 17 k-points) to 75 s (bands at 25 k-points) on 16 vCPUs, summing to 3.0 min.", "r²SCAN+U single point with band energies (12 atoms, 36 k-points, bands at 14 k-points, spin-polarised): 79 s on 4 vCPUs (Intel Xeon).", "r²SCAN+U+SOC single point with band energies, 2 runs (12 atoms, 36 k-points): 1.9 min (bands at 14 k-points) and 3.8 min (with a search for the band edges over many further k-points) on 16 vCPUs.", "Together these used 5.0 vCPU-hours."]}}